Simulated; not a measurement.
{"formula": "LaSi", "space_group": "Pnma", "property": "a structure, formation energy and energy above competing phases from up to four learned potentials", "method": {"name": "a look by learned potentials, starting from the crystal as relaxed in r²SCAN", "program": "UPET 0.3.1; MACE 0.3.16; ASE 3.30", "run_in": "the learned potential PET-OMATPES", "as_run": ["Learned potentials relaxed the crystal again, with its symmetry kept, so the structure and all values here come from their relaxations and not from DFT's. They give no moments and no gap. This is PET-OMATPES's structure."], "in_general": "Up to four learned potentials, and not DFT, relax the crystal, its elements and its likeliest competing phases: PET-MAD 1.6 and PET-OMATPES, which learned r²SCAN, and PET-OMat and MACE-MPA-0, which learned PBE. The first that suits it gives the values. None has dispersion or tells magnetic orders apart. For nine in ten dense, nonmagnetic crystals, volume was within 1% of r²SCAN's, and energy above competing phases within 25 meV per atom. ASE relaxes each structure, and our own scripts compare their energies. A gas is taken as a solid, with a fixed correction to r²SCAN's gas in the potentials that learned that functional."}, "notes": ["potential | learned from | space group | volume (Å³ per atom) | formation energy (eV per atom) | height above the lowest mixture (meV per atom) | height above the formula's lowest other listed structure (meV per atom)", "Fixed settings of the potentials' relaxations of a crystal and its competing phases, unless a run says otherwise: BFGS moves the atoms and the cell together, in steps of up to 0.15 Å, until the forces are under 0.003 eV/Å or ten energies in a row lie within 0.04 meV per atom. It stops after 300 steps, or fewer in a cell of over 20 atoms, and has then settled only if its energy moved by under 2 meV per atom in the last fifth of those steps."], "structure": {"cell": {"a": 8.463, "b": 4.026, "c": 6.082}, "sites": [["La", "4c", 0.18, 0.25, 0.1142], ["Si", "4c", 0.0316, 0.25, 0.6138]], "relaxed_in": "r²SCAN", "starting_structure": "a measured one from the Crystallography Open Database"}, "values": {"volume_in_a_learned_potential_at_its_own_relaxed_structure_in_Å³_per_atom": 25.88, "formation_energy_in_a_learned_potential_at_its_own_relaxed_structures_in_eV_per_atom": -0.806, "energy_above_competing_phases_in_a_learned_potential_at_its_own_relaxed_structures_in_meV_per_atom": 16}, "notes_on_the_results": {"notes": ["Learned potentials relaxed the crystal again, with its symmetry kept, so the structure and all values here come from their relaxations and not from DFT's. They give no moments and no gap. This is PET-OMATPES's structure.", "Relaxed LaSi: space group Pnma, 8 atoms in the primitive cell, 25.88 Å³ per atom, 5.36 g/cm³", "{\"group\": \"Pnma\", \"cell\": {\"a\": 8.486, \"b\": 4.011, \"c\": 6.082}, \"sites\": [[\"La\", \"4c\", 0.1797, 0.25, 0.113], [\"Si\", \"4c\", 0.0326, 0.25, 0.6153]]}", "Neighbours: La has 7 Si (4 at 3.16, 1 at 3.27 and 2 at 3.30 Å) and 8 La (4 at 3.83, 2 at 3.90 and 2 at 4.01 Å). Si has 2 Si at 2.51 Å (106° apart) and 7 La (4 at 3.16, 1 at 3.27 and 2 at 3.30 Å).", "PET-OMATPES | r²SCAN | Pnma | 25.88 | −0.806 | −26 | 16", "PET-OMat | PBE | Pnma | 25.65 | −0.745 | −38 | −1", "MACE-MPA-0 | PBE | Pnma | 25.18 | −0.764 | −44 | −6", "Each potential's energies are on its own scale. It relaxed the elements too, and the listed phases that were likeliest to compete: 10 compounds of other formulas and 2 other structures of this formula. In PET-OMATPES the energy above these competing phases is 16 meV per atom, which is the height above the lowest other listed structure.", "PET-MAD is left out, since it learned from calculations without spin. Given the above, the following numbers count as no result, and can be far off. PET-MAD gave a volume of 25.48 Å³ per atom, a formation energy of −0.814 eV per atom, a height of −42 meV per atom above the lowest mixture and a height of −6 meV per atom above the formula's lowest other listed structure.", "In PET-OMATPES and PET-MAD, the lowest mixture is 75% La₁₁Si₁₀ (structure by analogy, space group I4/mmm) and 25% La₃Si₄ (from Alexandria, space group Immm), by atoms. In PET-OMat and MACE-MPA-0, it is 56% La₅Si₄ (from the Materials Project, space group P4_12_12) and 44% La₃Si₄ (from Alexandria, space group Immm), by atoms. In PET-OMATPES and PET-OMat, the formula's lowest other listed structure is LaSi (from the Materials Project, space group Cmcm). In MACE-MPA-0 and PET-MAD, it is LaSi (space group Cmcm).", "Relaxing the crystal took 13 steps in PET-OMATPES (from PET-MAD's result), 12 steps in PET-OMat and 10 steps in MACE-MPA-0."]}, "run_times": {"this_calculation": ["The learned potentials MACE-MPA-0, PET-MAD, PET-OMat and PET-OMATPES, relaxation in each, 17 runs: from 22 s (2 atoms) to 87 s (36 atoms) on 4 vCPUs (AMD EPYC), summing to 11 min."]}}